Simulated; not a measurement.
{"subject": "A step of wet etching: the Si–O bond of Si(OH)₃–OSiH₃, attacked in water by HF, with no further water molecules", "context": "The cluster is a free molecule that stands for one site of SiO₂, with no lattice to hold it. The etchant is met in dilute HF. Clusters and etchants are crossed systematically, so this needn't be a workable etch, and one step's rate isn't a film's etch rate.", "cluster_smiles": "O[Si:1](O)(O)[O:2][SiH3]", "etchant_smiles": "[FH:3]", "numbered_atoms": "1 is the centre, 2 leaves it, and 3 or an atom like it attacks. Protons on N, O, S and halogens are free to move, so the names are of the starting forms.", "total_charge": 0, "method": {"search": "A learned potential (OrbMol-v2), with a correction for the solvent that we fitted to DFT, searched at random for the complexes, intermediates and saddles, with protons passing directly or by way of the other molecules. It kept only paths on which the named etchant breaks the named bond, though a water may bind the centre too, and which leave the cluster's other bonds whole. So an attack by another of the molecules, on another bond or on a capping group may be faster. Most of that search ran on a quicker network that we taught to copy the potential, which then refined the lowest. All structures are closed shells, so no path by way of radicals, or of the solid's own electrons and holes, was searched.", "structures_and_vibrations": "B3LYP-D4 in PySCF, in a C-PCM continuum of water with SMD's radii (but at least 2 Å for metals), then converged the lowest candidates, followed each saddle downhill to both its ends by relaxations in short steps, and gave the vibrations, by differences of its forces. Its basis is def2-SVP on H to F, and def2-TZVP on heavier atoms without the main groups' f functions, with diffuse functions on N, chalcogens and halogens. Every structure, vibration and energy here is from DFT or beyond. ", "energies": "Final energies are single points by PySCF, in the def2-TZVPD basis with density fitting, in SMD's continuum of water at 25 °C, with SMD18's radii for Br and I and at least 2 Å for each metal. Elements past Kr have def2's scalar-relativistic core potentials, and there is no other relativity, no spin–orbit coupling and no counterpoise correction. The second continuum is C-PCM, with 1.2 times the van der Waals radii (1.32 Å for H, and at least 2.4 Å for metals) and no surface tensions. The values in a vacuum are on the same structures. There most ions with two or more negative charges don't bind their last electrons, which only the basis holds in. CCSD(T) is a composite estimate of its basis limit in a vacuum, with ωB97M-V's solvation energy added: Hartree–Fock in quadruple zeta, MP2's correlation extrapolated from triple and quadruple zeta (both by PySCF), and Psi4's DLPNO-CCSD(T) less its local MP2 in triple zeta, with its normal cut-offs, but for a tight one on pairs and looser ones on triples. The bases are jun-cc-pV(n+d)Z for H, B to F and Al to Cl, cc-pwCVnZ for the d block, and aug-cc-pwCVnZ less its highest diffuse shell for the heavier p block, with core potentials from Cu on. The d block's outer cores and the heavier p block's d shells are correlated, and other cores are frozen. On 14 small reactions of ours, the local approximation was 0.014 eV (0.6% of their mean size) from canonical CCSD(T) on average, and at most 0.04 eV (3%), and bound every complex a little too weakly.", "charges_and_bond_orders": "Charges, Wiberg's bond orders (both in intrinsic atomic orbitals) and frontier levels are ωB97M-V's in SMD. Atoms are numbered by their lines in that point's own structure, and angles are in degrees.", "free_energies": "A free energy adds to each method's energy the zero-point and thermal terms of a rigid rotor and harmonic oscillator, with Grimme's free-rotor entropy for soft modes, at 1 mol/L. Each state is the lowest arrangement that was found for it, with no symmetry number or entropy of conformers, so values are for one bond. Changes of conformer and of hydrogen bonds, the moves of protons away from an intermediate's centre or within the reactants' and products' complexes, and a metal's uptake of water are all taken to be fast.", "barriers_and_rates": "The barrier is the largest rise in free energy along the path, from the separate reactants, their complex, or any intermediate that is reached before that rise's top. B3LYP-D4, with estimated thermal terms, judges which minima off the path are so reached. But where such a minimum seemed deep enough to raise the barrier, and its way in lay within about 30 kJ/mol of that top, ωB97M-V at 25 °C settles it for all methods. Every method's barrier is along the path that is lowest by ωB97M-V, which needn't be its own lowest. Rates are Eyring's, with no tunnelling or recrossing. The continuum is that of pure water at 25 °C at every temperature, which is a rough stand-in for a hot or concentrated bath, and its own entropy is counted in the energy. Bringing molecules together costs a gas's entropy here, so a barrier from the separate reactants probably grows too fast with temperature, by roughly 15 kJ/mol in 100 K, and these rates give no reliable activation energy."}, "known_errors": "These calculations missed their check against measurements, in every method. On 31 measured rates of molecules in water, ωB97M-V's barriers are 13 kJ/mol (17%) off on average, which is over a hundredfold in rate. It orders 49 of 53 clearly different pairs of molecules' rates rightly, but its differences are about as far off as the measured ones are large. Against 19 etch rates of Si, Ge and their compounds, each taken as one site's barrier, it's 27 kJ/mol (30%) off, and orders only 16 of 21 clear pairs rightly, so it doesn't predict selectivities. Its 22 activation energies are 30 kJ/mol (51%) too low on average. No molecule tested an oxidation, fluoride's attack on Si, or any bond of Si or Ge but Si–O, and nothing tested HfO₂, ZrO₂, a low-k film or any III–V compound but AlN. For Si–O bonds, ωB97M-V's barriers are 13 kJ/mol (19%) too high on average for four methylsiloxanes with H₃O⁺ and OH⁻, but 30 (30%) too low against six etch rates of silica. In our own tests, three new searches in place of the one, with an earlier and less thorough way of following them up, moved 102 barriers by 4 kJ/mol (6%) on average, 13 of them by over 10, and by at most 26. Converging and vibrating the structures again in a triple-zeta basis on every atom moved 21 smaller cases' barriers by 1.2 kJ/mol (1.4%) on average, and by at most 4. The forces leave out the grid's response. Adding it, on a finer grid, moved 34 structures' free energies by 0.3 kJ/mol on average (0.4% of a typical barrier), and by at most 3.", "separate_reactants": {"about": "The zero of every level is the cluster alone at 1 mol/L, and the etchant together with its waters at 1 mol/L, each in the continuum.", "cluster": {"centre": "Si2", "centre's_charge": 1.97, "centre's_neighbours": [{"atoms": "Si2–O5", "group": "O(Si), which leaves", "length_ang": 1.618, "bond_order": 0.72, "charge": -1.03, "hydrogen_bonds_accepted": 0}, {"atoms": "Si2–O1", "group": "OH", "length_ang": 1.633, "bond_order": 0.75, "charge": -0.91, "hydrogen_bonds_accepted": 0, "angle_from_the_leaving_atom": 112}, {"atoms": "Si2–O3", "group": "OH", "length_ang": 1.638, "bond_order": 0.75, "charge": -0.92, "hydrogen_bonds_accepted": 0, "angle_from_the_leaving_atom": 105}, {"atoms": "Si2–O4", "group": "OH", "length_ang": 1.633, "bond_order": 0.75, "charge": -0.91, "hydrogen_bonds_accepted": 0, "angle_from_the_leaving_atom": 112}], "highest_filled_eV": -11.136, "lowest_empty_eV": 0.59}, "etchant_with_its_waters": {"molecules": "HF", "highest_filled_eV": -14.328}}, "mechanism": "associative: the centre takes a new group, and the bond breaks afterwards", "lowest_path_found": [{"point": "the reactants' complex", "molecules": "Si₂H₆O₄ + HF", "free_energy_at_25_C_kJ_per_mol": {"ωB97M-V": 9.0, "PBE0-D3(BJ)": 5.3, "r²SCAN-D4": 4.7, "LC-ωPBE-D3(BJ)": 8.2, "CCSD(T)": 10.4, "ωB97M-V in C-PCM": 7.4}, "energy_without_thermal_terms_by_ωB97M-V_kJ_per_mol": -27.8, "centre": "Si2", "centre's_charge": 1.97, "centre's_neighbours": [{"atoms": "Si2–O5", "group": "O(Si), which leaves", "length_ang": 1.61, "bond_order": 0.74, "charge": -1.02, "hydrogen_bonds_accepted": 0}, {"atoms": "Si2–O1", "group": "OH", "length_ang": 1.654, "bond_order": 0.69, "charge": -0.85, "hydrogen_bonds_accepted": 1, "angle_from_the_leaving_atom": 103}, {"atoms": "Si2–O3", "group": "OH", "length_ang": 1.627, "bond_order": 0.77, "charge": -0.91, "hydrogen_bonds_accepted": 0, "angle_from_the_leaving_atom": 114}, {"atoms": "Si2–O4", "group": "OH", "length_ang": 1.628, "bond_order": 0.77, "charge": -0.91, "hydrogen_bonds_accepted": 0, "angle_from_the_leaving_atom": 114}]}, {"point": "saddle 1", "what": "Between the two ends of its descents, Si2–F7 forms and H14 moves from F7 to O3.", "unstable_mode_per_cm": "320i", "that_mode_mostly_changes": ["F7–H14"], "free_energy_at_25_C_kJ_per_mol": {"ωB97M-V": 96.0, "PBE0-D3(BJ)": 97.9, "r²SCAN-D4": 89.9, "LC-ωPBE-D3(BJ)": 97.9, "CCSD(T)": 107.4, "ωB97M-V in C-PCM": 101.2}, "energy_without_thermal_terms_by_ωB97M-V_kJ_per_mol": 51.0, "centre": "Si2", "centre's_charge": 1.96, "centre's_neighbours": [{"atoms": "Si2–O5", "group": "O(Si), which leaves", "length_ang": 1.624, "bond_order": 0.71, "charge": -1.03, "hydrogen_bonds_accepted": 0}, {"atoms": "Si2–O1", "group": "OH", "length_ang": 1.626, "bond_order": 0.78, "charge": -0.9, "hydrogen_bonds_accepted": 0, "angle_from_the_leaving_atom": 104}, {"atoms": "Si2–O3", "group": "OH₂", "length_ang": 1.761, "bond_order": 0.5, "charge": -0.7, "hydrogen_bonds_accepted": 0, "angle_from_the_leaving_atom": 99}, {"atoms": "Si2–O4", "group": "OH", "length_ang": 1.627, "bond_order": 0.79, "charge": -0.9, "hydrogen_bonds_accepted": 0, "angle_from_the_leaving_atom": 102}, {"atoms": "Si2–F7", "group": "F", "length_ang": 2.247, "bond_order": 0.2, "charge": -0.72, "hydrogen_bonds_accepted": 0, "angle_from_the_leaving_atom": 167}], "other_changing_bonds": [{"atoms": "O3–H14", "length_ang": 1.032, "bond_order": 0.62}, {"atoms": "F7–H14", "length_ang": 1.492, "bond_order": 0.17}]}, {"point": "intermediate 1", "what": "an adduct", "molecules": "Si₂H₇O₄F", "free_energy_at_25_C_kJ_per_mol": {"ωB97M-V": 4.7, "PBE0-D3(BJ)": 10.3, "r²SCAN-D4": 1.9, "LC-ωPBE-D3(BJ)": 9.3, "CCSD(T)": 9.8, "ωB97M-V in C-PCM": 9.9}, "energy_without_thermal_terms_by_ωB97M-V_kJ_per_mol": -45.1, "centre": "Si2", "centre's_charge": 1.94, "centre's_neighbours": [{"atoms": "Si2–O5", "group": "O(Si), which leaves", "length_ang": 1.641, "bond_order": 0.69, "charge": -1.03, "hydrogen_bonds_accepted": 0}, {"atoms": "Si2–O1", "group": "OH", "length_ang": 1.652, "bond_order": 0.73, "charge": -0.92, "hydrogen_bonds_accepted": 0, "angle_from_the_leaving_atom": 119}, {"atoms": "Si2–O3", "group": "OH₂", "length_ang": 2.025, "bond_order": 0.3, "charge": -0.68, "hydrogen_bonds_accepted": 0, "angle_from_the_leaving_atom": 84}, {"atoms": "Si2–O4", "group": "OH", "length_ang": 1.654, "bond_order": 0.73, "charge": -0.92, "hydrogen_bonds_accepted": 0, "angle_from_the_leaving_atom": 117}, {"atoms": "Si2–F7", "group": "F", "length_ang": 1.682, "bond_order": 0.53, "charge": -0.63, "hydrogen_bonds_accepted": 0, "angle_from_the_leaving_atom": 97}]}, {"point": "saddle 2", "what": "Between the two ends of its descents, Si2–O5 breaks and H9 moves from O3 to O5.", "unstable_mode_per_cm": "1336i", "that_mode_mostly_changes": ["O5–H9", "O3–H9"], "free_energy_at_25_C_kJ_per_mol": {"ωB97M-V": 93.5, "PBE0-D3(BJ)": 91.0, "r²SCAN-D4": 82.3, "LC-ωPBE-D3(BJ)": 93.2, "CCSD(T)": 102.6, "ωB97M-V in C-PCM": 95.4}, "energy_without_thermal_terms_by_ωB97M-V_kJ_per_mol": 51.9, "centre": "Si2", "centre's_charge": 1.96, "centre's_neighbours": [{"atoms": "Si2–O5", "group": "O(Si), which leaves", "length_ang": 1.891, "bond_order": 0.4, "charge": -0.96, "hydrogen_bonds_accepted": 0}, {"atoms": "Si2–O1", "group": "OH", "length_ang": 1.65, "bond_order": 0.74, "charge": -0.9, "hydrogen_bonds_accepted": 0, "angle_from_the_leaving_atom": 89}, {"atoms": "Si2–O3", "group": "OH₂", "length_ang": 1.757, "bond_order": 0.53, "charge": -0.78, "hydrogen_bonds_accepted": 0, "angle_from_the_leaving_atom": 73}, {"atoms": "Si2–O4", "group": "OH", "length_ang": 1.643, "bond_order": 0.75, "charge": -0.91, "hydrogen_bonds_accepted": 0, "angle_from_the_leaving_atom": 93}, {"atoms": "Si2–F7", "group": "F", "length_ang": 1.66, "bond_order": 0.55, "charge": -0.63, "hydrogen_bonds_accepted": 0, "angle_from_the_leaving_atom": 166}], "other_changing_bonds": [{"atoms": "O3–H9", "length_ang": 1.196, "bond_order": 0.41}, {"atoms": "O5–H9", "length_ang": 1.245, "bond_order": 0.37}]}, {"point": "the products' complex", "molecules": "SiH₃O₃F + SiH₄O", "free_energy_at_25_C_kJ_per_mol": {"ωB97M-V": -5.2, "PBE0-D3(BJ)": -6.3, "r²SCAN-D4": -10.5, "LC-ωPBE-D3(BJ)": -2.4, "CCSD(T)": -3.7, "ωB97M-V in C-PCM": -3.5}, "energy_without_thermal_terms_by_ωB97M-V_kJ_per_mol": -43.9, "centre": "Si2", "centre's_charge": 2.01, "centre's_neighbours": [{"atoms": "Si2–O5", "group": "OH(Si), which leaves", "length_ang": 3.661, "bond_order": 0, "charge": -0.88, "hydrogen_bonds_accepted": 1}, {"atoms": "Si2–O1", "group": "OH", "length_ang": 1.625, "bond_order": 0.77, "charge": -0.91, "hydrogen_bonds_accepted": 0}, {"atoms": "Si2–O3", "group": "OH", "length_ang": 1.612, "bond_order": 0.8, "charge": -0.94, "hydrogen_bonds_accepted": 0}, {"atoms": "Si2–O4", "group": "OH", "length_ang": 1.627, "bond_order": 0.76, "charge": -0.91, "hydrogen_bonds_accepted": 0}, {"atoms": "Si2–F7", "group": "F", "length_ang": 1.61, "bond_order": 0.61, "charge": -0.59, "hydrogen_bonds_accepted": 0}]}], "barrier": {"at_25_C_kJ_per_mol": {"ωB97M-V": 96.0, "PBE0-D3(BJ)": 97.9, "r²SCAN-D4": 89.9, "LC-ωPBE-D3(BJ)": 97.9, "CCSD(T)": 107.4, "ωB97M-V in C-PCM": 101.2}, "range_over_the_methods_kJ_per_mol": 17.5, "that_range_as_percent_of_ωB97M-V's_barrier": 18, "by_ωB97M-V_it_runs": "from the separate reactants to saddle 1", "its_parts_by_ωB97M-V_kJ_per_mol": {"energy_in_a_vacuum": 54.9, "the_continuum": -4.0, "zero_point_energy": 11.0, "thermal_enthalpy": -4.9, "minus_T_times_entropy": 38.9}, "the_same_rise_by_the_structures'_B3LYP-D4_kJ_per_mol": 102.9}, "rates": [{"celsius": 25, "barrier_by_ωB97M-V_kJ_per_mol": 96.0, "log10_of_the_rate_per_second_with_1_mol_per_L_of_etchant": {"ωB97M-V": -4.0, "PBE0-D3(BJ)": -4.4, "r²SCAN-D4": -3.0, "LC-ωPBE-D3(BJ)": -4.4, "CCSD(T)": -6.0, "ωB97M-V in C-PCM": -4.9}, "log10_of_the_dilute_rate_constant_from_the_separate_reactants_by_ωB97M-V_L_per_mol_s": -4.0}, {"celsius": 80, "barrier_by_ωB97M-V_kJ_per_mol": 103.2, "log10_of_the_rate_per_second_with_1_mol_per_L_of_etchant": {"ωB97M-V": -2.4, "PBE0-D3(BJ)": -2.7, "r²SCAN-D4": -1.5, "LC-ωPBE-D3(BJ)": -2.7, "CCSD(T)": -4.1, "ωB97M-V in C-PCM": -3.2}}], "another_path": {"mechanism": "associative: the centre takes a new group, and the bond breaks afterwards", "points": ["the reactants' complex", "saddle 1", "intermediate 1", {"point": "saddle 3", "what": "Between the two ends of its descents, H14 moves from O3 to O5.", "unstable_mode_per_cm": "1364i", "that_mode_mostly_changes": ["O5–H14", "O3–H14"], "free_energy_at_25_C_kJ_per_mol": {"ωB97M-V": 93.8, "PBE0-D3(BJ)": 91.7, "r²SCAN-D4": 83.0, "LC-ωPBE-D3(BJ)": 93.6, "CCSD(T)": 103.3, "ωB97M-V in C-PCM": 95.5}, "energy_without_thermal_terms_by_ωB97M-V_kJ_per_mol": 53.8, "centre": "Si2", "centre's_charge": 1.96, "centre's_neighbours": [{"atoms": "Si2–O5", "group": "O(Si), which leaves", "length_ang": 1.855, "bond_order": 0.41, "charge": -0.95, "hydrogen_bonds_accepted": 0}, {"atoms": "Si2–O1", "group": "OH", "length_ang": 1.65, "bond_order": 0.74, "charge": -0.91, "hydrogen_bonds_accepted": 0, "angle_from_the_leaving_atom": 90}, {"atoms": "Si2–O3", "group": "OH₂", "length_ang": 1.759, "bond_order": 0.53, "charge": -0.79, "hydrogen_bonds_accepted": 0, "angle_from_the_leaving_atom": 74}, {"atoms": "Si2–O4", "group": "OH", "length_ang": 1.649, "bond_order": 0.74, "charge": -0.91, "hydrogen_bonds_accepted": 0, "angle_from_the_leaving_atom": 91}, {"atoms": "Si2–F7", "group": "F", "length_ang": 1.672, "bond_order": 0.55, "charge": -0.63, "hydrogen_bonds_accepted": 0, "angle_from_the_leaving_atom": 166}], "other_changing_bonds": [{"atoms": "O3–H14", "length_ang": 1.204, "bond_order": 0.41}, {"atoms": "O5–H14", "length_ang": 1.237, "bond_order": 0.38}]}, {"point": "intermediate 2", "what": "an adduct", "molecules": "Si₂H₇O₄F", "free_energy_at_25_C_kJ_per_mol": {"ωB97M-V": 26.3, "PBE0-D3(BJ)": 32.7, "r²SCAN-D4": 26.0, "LC-ωPBE-D3(BJ)": 30.6, "CCSD(T)": 32.6, "ωB97M-V in C-PCM": 29.5}, "energy_without_thermal_terms_by_ωB97M-V_kJ_per_mol": -24.3, "centre": "Si2", "centre's_charge": 1.94, "centre's_neighbours": [{"atoms": "Si2–O5", "group": "OH(Si), which leaves", "length_ang": 1.992, "bond_order": 0.3, "charge": -0.82, "hydrogen_bonds_accepted": 0}, {"atoms": "Si2–O1", "group": "OH", "length_ang": 1.655, "bond_order": 0.72, "charge": -0.92, "hydrogen_bonds_accepted": 0, "angle_from_the_leaving_atom": 85}, {"atoms": "Si2–O3", "group": "OH", "length_ang": 1.656, "bond_order": 0.72, "charge": -0.92, "hydrogen_bonds_accepted": 0, "angle_from_the_leaving_atom": 85}, {"atoms": "Si2–O4", "group": "OH", "length_ang": 1.655, "bond_order": 0.7, "charge": -0.9, "hydrogen_bonds_accepted": 0, "angle_from_the_leaving_atom": 81}, {"atoms": "Si2–F7", "group": "F", "length_ang": 1.68, "bond_order": 0.54, "charge": -0.63, "hydrogen_bonds_accepted": 0, "angle_from_the_leaving_atom": 177}]}, {"point": "saddle 4", "what": "Between the two ends of its descents, Si2–O5 breaks.", "unstable_mode_per_cm": "150i", "that_mode_mostly_changes": ["Si2–O5"], "free_energy_at_25_C_kJ_per_mol": {"ωB97M-V": 23.2, "PBE0-D3(BJ)": 30.1, "r²SCAN-D4": 22.5, "LC-ωPBE-D3(BJ)": 29.7, "CCSD(T)": 29.5, "ωB97M-V in C-PCM": 25.5}, "energy_without_thermal_terms_by_ωB97M-V_kJ_per_mol": -19.6, "note": "By ωB97M-V, with the thermal terms, it lies under a neighbouring minimum, and so is no barrier from that side.", "centre": "Si2", "centre's_charge": 1.97, "centre's_neighbours": [{"atoms": "Si2–O5", "group": "OH(Si), which leaves", "length_ang": 2.274, "bond_order": 0.19, "charge": -0.85, "hydrogen_bonds_accepted": 0}, {"atoms": "Si2–O1", "group": "OH", "length_ang": 1.643, "bond_order": 0.74, "charge": -0.91, "hydrogen_bonds_accepted": 0, "angle_from_the_leaving_atom": 81}, {"atoms": "Si2–O3", "group": "OH", "length_ang": 1.643, "bond_order": 0.73, "charge": -0.9, "hydrogen_bonds_accepted": 0, "angle_from_the_leaving_atom": 79}, {"atoms": "Si2–O4", "group": "OH", "length_ang": 1.642, "bond_order": 0.74, "charge": -0.91, "hydrogen_bonds_accepted": 0, "angle_from_the_leaving_atom": 79}, {"atoms": "Si2–F7", "group": "F", "length_ang": 1.651, "bond_order": 0.57, "charge": -0.61, "hydrogen_bonds_accepted": 0, "angle_from_the_leaving_atom": 179}]}, "the products' complex"], "barrier_at_25_C_kJ_per_mol": {"ωB97M-V": 96.0, "PBE0-D3(BJ)": 97.9, "r²SCAN-D4": 89.9, "LC-ωPBE-D3(BJ)": 97.9, "CCSD(T)": 107.4, "ωB97M-V in C-PCM": 101.2}}, "net_reaction": {"about": "That bond's reaction with the neutral reagent, between separate molecules in the continuum with no explicit water, each at 1 mol/L but for water, which is pure. Against eight measured equilibria, ωB97M-V's net reactions are 28 kJ/mol (109%) too favourable for the four in which HF replaces a borate's OH, and 6 (47%) off on average for the rest. Against the NBS tables (Wagman et al., J. Phys. Chem. Ref. Data 11, Suppl. 2, 1982), ωB97M-V in SMD hydrates a lone HF 14 kJ/mol (43%) too weakly, and a water 4 kJ/mol (16%) too strongly, which by itself makes the side with HF too high.", "smiles": "F + O[Si](O)(O)O[SiH3] >> O[SiH3] + O[Si](O)(O)F", "free_energy_at_25_C_kJ_per_mol": {"ωB97M-V": -29.5, "PBE0-D3(BJ)": -27.8, "r²SCAN-D4": -32.4, "LC-ωPBE-D3(BJ)": -26.5, "CCSD(T)": -28.0, "ωB97M-V in C-PCM": -26.4}, "energy_without_thermal_terms_by_ωB97M-V_kJ_per_mol": -22.8}, "other_saddles_or_held_points": {"about": "These are the structures' own B3LYP-D4 energies, with no thermal terms, above the reactants' complex. None is on the paths above.", "list": [{"between": ["the reactants' complex", "intermediate 2"], "is_a_saddle": true, "energy_kJ_per_mol": 110.3, "changing_bonds_ang": ["Si–F 2.16", "O–H 1.05", "F–H 1.41"]}]}, "starts_in_the_search": 14024, "series": ["Si–OSiH₃, with OH or F on the centre, in which what changes is the number of F groups on the centre", "Si–OSiH₃, with OH or OSiH₃ on the centre, in which what changes is the number of OSiH₃ groups on the centre", "Si(OH)₂–OSiH₃, with OH or O⁻ on the centre, in which what changes is the number of O⁻ groups on the centre", "Si(OH)₃ bound to another Si through O, in which what changes is the group that leaves", "Si–OSiH₃, with OH or CH₃ on the centre, in which what changes is the number of CH₃ groups on the centre", "Si–OSiH₃, with OH or H on the centre, in which what changes is the number of H groups on the centre", "Si–OSiH₃, with OH or NH₂ on the centre, in which what changes is the number of NH₂ groups on the centre", "Si(OH)₃ bound to SiH₃ through a bridge, in which what changes is the bridge", "Si(OH)₃–OSiH₃ with each etchant"], "structures_ang": {"the separate cluster": ["O -1.291 1.929 0.038", "Si -0.788 0.436 0.470", "O 0.247 0.451 1.739", "O -2.203 -0.311 0.795", "O 0.019 -0.307 -0.720", "Si 1.414 -0.958 -1.309", "H -0.630 2.605 -0.171", "H -0.037 0.858 2.571", "H -2.192 -1.245 1.052", "H 2.207 0.100 -1.977", "H 2.203 -1.549 -0.201", "H 1.050 -2.008 -2.287"], "the reactants' complex": ["O 0.001 -1.378 -1.271", "Si 0.775 -0.076 -0.607", "O 1.244 0.996 -1.738", "O 2.184 -0.490 0.095", "O -0.318 0.503 0.423", "Si -0.781 1.418 1.715", "F -2.205 -2.369 -0.577", "H 0.451 -1.910 -1.947", "H 0.582 1.399 -2.320", "H 2.188 -1.156 0.799", "H 0.205 1.262 2.811", "H -2.112 0.942 2.154", "H -0.858 2.839 1.306", "H -1.354 -1.983 -0.842"], "saddle 1": ["O -1.401 0.894 0.486", "Si -0.539 -0.352 -0.103", "O 0.193 -1.283 1.199", "O -1.051 -1.254 -1.357", "O 0.800 0.346 -0.701", "Si 1.726 1.709 -0.717", "F -2.053 -1.577 1.017", "H -2.224 0.647 0.938", "H 0.994 -1.829 1.080", "H -1.807 -1.826 -1.146", "H 1.984 2.167 0.670", "H 3.004 1.376 -1.384", "H 1.029 2.779 -1.469", "H -0.654 -1.796 1.488"], "intermediate 1": ["O -1.700 0.939 -0.951", "Si -0.356 0.022 -0.670", "O -1.721 -1.253 0.113", "O 0.012 -1.227 -1.690", "O 0.287 -0.021 0.839", "Si 1.540 0.677 1.653", "F 0.746 1.115 -1.316", "H -1.523 1.769 -1.419", "H -1.337 -2.036 0.544", "H 0.712 -1.025 -2.330", "H 1.506 0.154 3.038", "H 1.389 2.152 1.676", "H 2.834 0.325 1.022", "H -2.389 -1.591 -0.509"], "saddle 2": ["O -0.182 -0.820 -1.481", "Si -1.115 -0.252 -0.245", "O -1.062 -1.009 1.339", "O -1.807 1.237 -0.311", "O 0.447 0.386 0.610", "Si 1.996 0.733 0.116", "F -2.504 -1.060 -0.661", "H -0.651 -1.320 -2.166", "H -0.004 -0.457 1.409", "H -1.243 1.978 -0.044", "H 2.675 1.440 1.227", "H 1.924 1.609 -1.076", "H 2.740 -0.507 -0.205", "H -1.216 -1.958 1.488"], "the products' complex": ["O 2.807 1.648 -0.912", "Si 1.319 1.099 -0.556", "O 0.997 -0.275 -1.335", "O 1.017 0.873 1.026", "O -1.010 -1.713 -0.289", "Si -2.172 -0.956 0.647", "F 0.379 2.292 -1.089", "H 3.580 1.097 -0.719", "H 0.272 -0.860 -0.992", "H 1.092 1.612 1.649", "H -1.801 -0.999 2.081", "H -3.488 -1.609 0.455", "H -2.199 0.435 0.150", "H -0.793 -2.644 -0.117"], "saddle 3": ["O 1.474 0.637 -1.226", "Si -0.045 0.825 -0.609", "O -1.390 -0.045 -1.335", "O -0.271 1.452 0.899", "O 0.012 -0.892 0.090", "Si 0.367 -1.587 1.557", "F -0.417 2.217 -1.459", "H 1.783 1.369 -1.780", "H -1.602 -0.027 -2.284", "H -0.418 2.409 0.936", "H 1.628 -0.997 2.061", "H 0.531 -3.042 1.335", "H -0.728 -1.354 2.528", "H -0.925 -0.966 -0.714"], "intermediate 2": ["O -2.057 0.462 -0.046", "Si -0.808 -0.381 0.639", "O -0.582 -1.950 0.162", "O 0.458 0.446 1.312", "O 0.177 0.086 -1.029", "Si 1.709 0.832 -1.140", "F -1.585 -0.733 2.085", "H -2.870 0.466 0.481", "H -0.979 -2.605 0.755", "H 0.479 0.492 2.279", "H 1.989 0.837 -2.593", "H 1.628 2.209 -0.624", "H 2.703 0.015 -0.423", "H -0.261 -0.174 -1.858"], "saddle 4": ["O 1.426 0.918 -0.901", "Si 0.795 -0.592 -0.752", "O -0.812 -0.748 -1.051", "O 1.436 -1.560 0.409", "O -0.072 0.354 1.125", "Si -1.556 1.139 1.202", "F 1.419 -1.300 -2.107", "H 1.970 1.058 -1.691", "H -1.049 -1.073 -1.934", "H 2.024 -2.262 0.089", "H -2.671 0.168 1.232", "H -1.629 2.001 0.008", "H -1.571 1.951 2.442", "H 0.289 -0.055 1.928"]}, "run_times": ["search by a learned potential (OrbMol-v2) plus a model of solvation, 2 runs (12 to 14 atoms): 74 to 737 s each on 16 vCPUs (AMD EPYC).", "convergence of saddles, with the descents to their ends, by B3LYP-D4 in C-PCM water, in PySCF, 5 runs (14 atoms): 219 to 331 s each on 4 vCPUs (AMD EPYC, Intel Xeon).", "relaxation of the lowest candidates by B3LYP-D4 in C-PCM water, in PySCF, 8 runs (2 to 14 atoms): 12 to 249 s each on 4 vCPUs (AMD EPYC, Intel Xeon).", "vibrations by B3LYP-D4 in C-PCM water, in PySCF, 8 runs (14 atoms): 92 to 154 s each on 16 vCPUs (AMD EPYC, Intel Xeon).", "def2-TZVPD single points in PySCF, in four functionals in SMD water, and in ωB97M-V also in C-PCM and a vacuum, 13 runs (2 to 14 atoms): 11 to 229 s each on 4 vCPUs (AMD EPYC, Intel Xeon).", "vibrations by B3LYP-D4 in C-PCM water, in PySCF, 4 runs (2 to 12 atoms): 7 to 177 s each on 4 vCPUs (AMD EPYC).", "search by a learned potential (OrbMol-v2) plus a model of solvation, 3 runs (2 to 8 atoms): 11 to 142 s each on 4 vCPUs (AMD EPYC)."]}